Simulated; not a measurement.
{"formula": "Cs2Cd3ZnF12", "space_group": "R-3m", "property": "magnetocrystalline anisotropy and orbital moments", "method": {"name": "r²SCAN with spin–orbit coupling, by second variation with a local stand-in for r²SCAN's exchange–correlation kernel in the spins' response", "program": "dft", "known_error": "On 20 ferromagnetic metals in our tests, given their measured structures and orders, it had the measured easy direction for 15 and the anisotropy constant within a factor of two for 10, but another order can reverse its sign."}, "notes": ["These values belong to the calculated collinear order, which may well not be the real one, and another order would have others.", "The finest k-mesh has 1,000 points, with 180 empty bands and a smearing of 0.1 eV.", "An element's sites are numbered as they come in the structure.", "The remaining notes are on the crystal's structure and ground state.", "Without a U, r²SCAN can turn an insulating oxide or halide with moments into a metal.", "r²SCAN can give a metal moments that are too large, or that the real one lacks, and can choose the wrong order."], "caution": "The crystal's structure or ground state is in some doubt; see the notes after the results.", "values": {"anisotropy_constant_MJ_per_m3": null}, "structure": {"cell": {"a": 7.761, "c": 18.816}, "sites": [["Cs", "6c", 0, 0, 0.3614], ["Cd", "9d", 0.5, 0, 0.5], ["Zn", "3a", 0, 0, 0], ["F", "18h", 0.1193, 0.8807, 0.9432], ["F", "18h", 0.1327, 0.8673, 0.2035]], "relaxed_in": "r²SCAN", "starting_structure": "a calculated one from the Alexandria database"}, "ground_state": {"method": "r²SCAN", "program": "dft", "energy_above_hull_meV_per_atom": 40, "magnetic_order": "ferromagnetic"}, "notes_on_the_results": {"notes": ["None of the figures below is given as a value, since it is an oxide or a halide that comes out as a metal, which is often false and then spoils the anisotropy.", "Spin–orbit coupling is added to the collinear state by second variation. In r²SCAN the spin moments within atomic spheres are Cd 0.11, Zn 0.26, F1 0.13, F2 0.12 μB. The net spin moment gives μ₀M = 0.07 T.", "The easy axis comes out as c. Spins at right angles to it, along a, cost 0.114 meV per magnetic atom more, so K = 0.056 MJ/m³, to within about 0.001 from the k-points and their smearing.", "Orbital moments within atomic spheres, in second variation, with the spins along c and then along a, and positive where parallel to the atom's spin: Cd 0.014 and 0.015; Zn 0.020 and 0.020; F2 −0.003 and −0.001 μB.", "The remaining notes are on the crystal's structure and ground state.", "The Zn ions lie on a symmetry axis and, by a rough count from the net moment, may have their d level partly filled. Uniform strains that split it led to no clearly lower state, but no run started from a Jahn–Teller distortion that alternates from ion to ion. So r²SCAN could have missed a gap that needs such a distortion, or an order of the orbitals or charges.", "The ground state's Fermi level lies about 0.5 eV below a gap of about 4.5 eV, with 2 holes between them for every 18 atoms."]}, "run_times": {"this_property": ["r²SCAN single point with force-theorem magnetic anisotropy, 2 runs (18 atoms, 5×5×5 k-mesh, spin-polarised): 70 s and 5.1 min (10×10×10 k-mesh for the non-self-consistent bands) on 16 vCPUs (Intel Xeon).", "pymatgen, Ewald sums of magnetic dipoles: 2 s on 4 vCPUs (AMD EPYC).", "Together these used 1.7 vCPU-hours."]}}